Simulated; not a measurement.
{"formula": "BaVSe2S", "space_group": "Amm2", "property": "core-level shift in X-ray photoemission", "of": {"line": "Se 3d", "reference": "2H-NbSe₂, in space group 194"}, "method": {"name": "r²SCAN without spin–orbit coupling, with a core electron lifted to the Fermi level on one atom in a supercell of 60 atoms, and the valence electrons relaxed (ΔSCF). Our own script subtracts the reference crystal's result", "program": "VASP 6.6.1", "known_error": "Our only tests on magnets were ten lines of Fe, Co, Ni, NiO, Co₃Sn₂S₂, CuBi₂O₄ and VN (to which r²SCAN gives moments), of which divalent Cu's lay 1.5 eV below the measured one, and the others from 0.7 below to 0.4 above, while in ionic oxides without moments most lines were about 1 eV too high."}, "notes": ["The sites of Se are numbered as the structure lists them, and a value without a site is the mean over its atoms.", "A positive shift is a higher binding energy than the reference's. The initial-state part is from the level's depth in the ground state, and the screening part is positive where the hole is screened less well than in the reference. Satellites, vibrations and surfaces are left out.", "The level's depth is from the crystal's own cell, and the screening part from two runs of the supercell with the same settings, with the hole and without. There the hole's atom is a species of its own, and the others may have softer PAW files.", "The reference was calculated at its measured structure.", "The remaining notes are on the crystal's structure and ground state.", "Without a U, r²SCAN can turn an insulating sulfide or selenide with moments into a metal, as r²SCAN did GaV₄S₈ in our tests, though most such metals had no gap in HSE06 either.", "r²SCAN can give a metal moments that are too large, or that the real one lacks, and can choose the wrong order."], "values": {"binding_energy_from_the_fermi_level_eV": 52.62, "binding_energy_shift_eV": -0.48, "initial_state_part_eV": -0.37, "screening_part_eV": -0.12, "binding_energy_from_the_fermi_level_by_site_eV": {"Se1": 52.76, "Se2": 52.54, "Se3": 52.59}, "binding_energy_shift_by_site_eV": {"Se1": -0.34, "Se2": -0.56, "Se3": -0.51}, "initial_state_part_by_site_eV": {"Se1": -0.25, "Se2": -0.47, "Se3": -0.37}, "screening_part_by_site_eV": {"Se1": -0.08, "Se2": -0.09, "Se3": -0.15}, "counted_from": "the Fermi level", "reference_counted_from": "the Fermi level"}, "structure": {"cell": {"a": 5.948, "b": 6.874, "c": 11.991}, "sites": [["Ba", "2a", 0, 0, 0], ["Ba", "2b", 0.5, 0, 0.3332], ["V", "4c", 0.2549, 0, 0.6618], ["Se", "2a", 0, 0, 0.4971], ["Se", "2b", 0.5, 0, 0.8396], ["Se", "4d", 0, 0.2478, 0.2485], ["S", "4e", 0.5, 0.2385, 0.5915]], "relaxed_in": "r²SCAN", "starting_structure": "a calculated one from the Alexandria database"}, "ground_state": {"method": "r²SCAN", "program": "our DFT code", "energy_above_hull_meV_per_atom": 45, "magnetic_order": "ferromagnetic"}, "notes_on_the_results": {"notes": ["The spins were started in the crystal's ferromagnetic order. The reference, 2H-NbSe₂, is calculated with no moments allowed, so any shift includes what the moments themselves do."]}, "run_times": {"this_property": ["VASP, r²SCAN ground state with its core levels, 2 runs: 56 s (6 atoms, 784 k-points) and 7.2 min (10 atoms, 360 k-points, spin-polarised) on 16 vCPUs (AMD EPYC).", "VASP, r²SCAN ΔSCF core-level binding energy from a ground state and a core-hole run, 4 runs: from 11 min (54 atoms, 3×3×3 k-mesh) to 45 min (60 atoms, 16 k-points, spin-polarised) on 16 vCPUs (AMD EPYC), summing to 2.3 h.", "Together these used 39 vCPU-hours.", "Its runs, timed or not, include those on its reference."]}}